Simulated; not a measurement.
{"formula": "SbF4", "space_group": "P2_1/c", "property": "band gap", "method": {"name": "HSE06, without phonons or spin–orbit coupling, but for the values that name the coupling", "program": "dft"}, "notes": ["The change that spin–orbit coupling makes to the gap is from HSE06 made self-consistent with it.", "Coordinates of k are in the reciprocal axes of the conventional cell."], "values": {"band_gap_eV": 4.89, "gap_type": "indirect", "valence_top_at": "zone-boundary point k = (0.5, 0, 0)", "conduction_bottom_at": "Γ", "least_direct_gap_eV": 4.97, "least_direct_gap_at": "Γ", "band_gap_with_spin_orbit_eV": 4.88, "least_direct_gap_with_spin_orbit_eV": 4.97}, "structure": {"cell": {"a": 9.214, "b": 11.864, "c": 11.575, "beta": 107.39}, "sites": [["Sb", "4e", 0.1013, 0.1522, 0.3493], ["Sb", "4e", 0.2558, 0.0737, 0.0575], ["Sb", "4e", 0.2773, 0.6628, 0.9589], ["Sb", "4e", 0.304, 0.0956, 0.7087], ["F", "4e", 0.1075, 0.1744, 0.9558], ["F", "4e", 0.1297, 0.6922, 0.0376], ["F", "4e", 0.142, 0.5515, 0.4878], ["F", "4e", 0.1437, 0.0789, 0.174], ["F", "4e", 0.1477, 0.2015, 0.742], ["F", "4e", 0.1469, 0.5391, 0.8735], ["F", "4e", 0.1526, 0.1101, 0.5417], ["F", "4e", 0.1748, 0.7546, 0.8272], ["F", "4e", 0.173, 0.5219, 0.2307], ["F", "4e", 0.3167, 0.158, 0.3991], ["F", "4e", 0.3585, 0.0757, 0.9376], ["F", "4e", 0.3654, 0.5564, 0.0863], ["F", "4e", 0.3599, 0.2058, 0.1292], ["F", "4e", 0.4006, 0.7208, 0.5431], ["F", "4e", 0.4095, 0.5108, 0.6644], ["F", "4e", 0.4192, 0.6188, 0.8807]], "relaxed_in": "r²SCAN+rVV10", "starting_structure": "a measured one from the Crystallography Open Database"}, "ground_state": {"method": "r²SCAN+rVV10", "program": "dft", "energy_above_hull_meV_per_atom": 0, "band_gap_eV": 4.06, "band_gap_with_spin_orbit_eV": 4.05, "magnetic_order": "none"}, "notes_on_the_results": {"on_the_method": {"known_error": "In our tests on ten ionic halides to which it gave 4 to 6 eV, HSE06 was 1.1 to 2.6 eV narrower than the measured band gap."}}, "run_times": {"this_property": ["HSE06 single point with band energies, 2 runs (80 atoms, 4 k-points): 39 s (bands at 1 k-point) and 67 s (bands at 6 k-points) on 32 vCPUs (AMD EPYC).", "HSE06+SOC single point with band energies (80 atoms, 4 k-points, bands at 1 k-point): 5.0 min on 32 vCPUs (AMD EPYC).", "Together these used 3.6 vCPU-hours."]}}